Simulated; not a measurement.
{"formula": "EuMg2Al2N4", "space_group": "Cm", "property": "orbital make-up of the electronic states", "method": {"name": "r²SCAN, with Löwdin's projections of the states", "program": "our DFT code", "known_error": "In our tests on 61 crystals, our DFT code and VASP agreed within 0.05 eV on a centre and 1 point on a share nine times in ten, but another choice of orbitals often changes a share by 10 to 60% of itself, and typically moves a centre by 0.1 eV, or by 0.3 for an early metal's d and 0.7 for a metal's p."}, "notes": ["Our DFT code projects the states on free atoms' orbitals, made orthogonal by Löwdin's method, and our own script averages over energy, so counts and shares are approximate.", "A shell's centre is the mean energy of the middle 80% of its filled states, over all its element's atoms, and its marks are the means around their 10% and 90% points. Its count includes its share of the bonds, so a formally empty shell has one too.", "What a shell has below the lowest energy that is counted, as in the 2s bands of N, O and F, is left out, so its count can be short.", "Energies are from the valence-band top, and states are counted down to −12 eV. A shell may have gaps between its marks, so its centre is a mean and needn't be a level. Weight in a distant band can pull a mark far out, and the centre too.", "The shares of the highest filled and the lowest empty state are means over any states that are degenerate with them. Those within 0.3 eV can differ, since a flatter band nearby can outweigh that state.", "The rest of the states lies in shells that aren't named, such as most elements' outer s, or in no orbital, as between the atoms. Most metals' empty p shells aren't projected on, so their neighbours' counts and shares take in part of that weight.", "The d shell of Eu is wide enough to take in part of the neighbours' states, so its weight in the filled states can be too high.", "These states are calculated without spin–orbit coupling, which would split Eu 4f.", "The remaining notes are on the crystal's structure and ground state.", "r²SCAN can make the volume of a compound of divalent Eu 5% too small.", "r²SCAN puts europium's filled 4f states too high, so the real gap may be much wider than r²SCAN's.", "r²SCAN can choose the wrong magnetic order, or give one to a crystal that really has none."], "structure": {"cell": {"a": 11.52, "b": 3.295, "c": 8.158, "beta": 134.64}, "sites": [["Eu", "2a", 0, 0, 0], ["Mg", "2a", 0.1837, 0, 0.5539], ["Mg", "2a", 0.6496, 0, 0.8336], ["Al", "2a", 0.384, 0, 0.1923], ["Al", "2a", 0.8211, 0, 0.4621], ["N", "2a", 0.2724, 0, 0.8762], ["N", "2a", 0.4069, 0, 0.6359], ["N", "2a", 0.6046, 0, 0.348], ["N", "2a", 0.8103, 0, 0.2201]], "relaxed_in": "r²SCAN", "starting_structure": "a calculated one, made by putting other elements into a structure from the Materials Project or the Crystallography Open Database and relaxing it with the learned potential PET-OMat"}, "values": {"filled_shells": {"Eu 5d": {"electrons_per_atom": 1.1, "centre_eV": -4.69, "lower_mark_eV": -7.2, "upper_mark_eV": -2.3}, "Eu 4f": {"electrons_per_atom": 6.9, "centre_eV": -0.21, "lower_mark_eV": -0.3, "upper_mark_eV": -0.1}, "Al 3p": {"electrons_per_atom": 0.9, "centre_eV": -5.63, "lower_mark_eV": -7.1, "upper_mark_eV": -3.9}, "N 2p": {"electrons_per_atom": 4.6, "centre_eV": -4.51, "lower_mark_eV": -7.0, "upper_mark_eV": -3.0}}, "shares_within_0.3_eV_of_the_valence_band_top_percent": {"Eu 4f": 97, "N 2p": 1, "Eu 5d": 1, "the rest": 1}, "shares_within_0.3_eV_of_the_conduction_band_bottom_percent": {"Eu 5d": 66, "Eu 4f": 15, "Al 3p": 6, "N 2p": 5, "the rest": 8}, "shares_of_the_highest_filled_state_percent": {"Eu 4f": 97, "N 2p": 3}, "shares_of_the_lowest_empty_state_percent": {"Eu 5d": 71, "Eu 4f": 12, "Al 3p": 6, "N 2p": 4, "the rest": 7}, "other_spins_edge_below_the_valence_band_top_eV": 2.52, "other_spins_edge_above_the_conduction_band_bottom_eV": 0.67, "top_and_bottom_have_opposite_spins": false}, "ground_state": {"method": "r²SCAN", "program": "our DFT code", "energy_above_hull_meV_per_atom": 10, "magnetic_order": "ferromagnetic"}, "run_times": {"this_property": ["Our DFT code, r²SCAN single point with density of states (9 atoms, 10×10×10 k-mesh, 18×18×18 k-mesh for the density of states, spin-polarised): 4.8 min on 16 vCPUs (Intel Xeon)."]}}